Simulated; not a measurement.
{"material": "amorphous Nb₅₄Ta₄₆ oxide", "family": "optical oxide films and glasses", "design": {"base": "Nb", "second": "Ta", "second_percent": 46, "third": null, "third_percent": 0, "fourth": null, "fourth_percent": 0}, "nominal_atomic_percent": {"Nb": 15.43, "O": 71.43, "Ta": 13.14}, "method": "One cell of this glass, which learned potentials quenched from the melt and DFT then relaxed. One cell's values scatter about the glass's. Springs kept the hot anions from pairing. So fast a quench leaves more disorder than a real glass has, and the composition may really crystallise or unmix. VASP then calculated the cells in r²SCAN+rVV10 at one k-point, without spin. A cell counts as relaxed if no force is over 0.15 eV/Å. A learned potential proposes how the ions follow a strain or a field, and directions in which it slides are pinned. That can leave one cell's modulus a fifth too high. The moduli are Voigt's averages, an upper bound. Neighbours are counted within 1.32 times the cation's usual distance to its three nearest anions, and their means are over the cations. The mean bond length averages each kind of bond's median. The formation energy is from the elements' crystals and molecules, whose runs had their own cutoff and k-meshes, with no correction. The electrons' responses are plain r²SCAN's. The spectrum is of independent electrons on a finer mesh, with the empty bands raised by HSE06's shift. Tauc's line is fitted where α is 30,000 to 200,000 per cm, and no gap is given where it ends well below the cells' lowest transitions. The index is at 633 nm, from ε∞ in a finite field, with that spectrum's dispersion.", "check_against_measurements": {"summary": "Against measurements on dense films and bulk glasses of oxides and oxynitrides, this method's mean error, and its root-mean-square error in a change, were: density 1% low and 5% (45 cases); Young's modulus 18% low and 21% (29 cases); index 1% high and 3% (34 cases); dielectric constant κ 3% low and 37% (76 cases); Tauc gap 13% low and 23% (31 cases, and 1 with no value). Over amorphous materials of all sorts, they were 1% high and 2% for 50 bond lengths, and 1% high and 13% for 53 coordination numbers. No formation energy or thermal conductivity was compared.", "properties": {"density": {"bar": "met", "least_change_taken_as_resolved": "12%"}, "Young's modulus": {"bar": "missed, with an error in a change of 21% (23% among films), against a bar of 11% and 64% for predicting no change", "least_change_taken_as_resolved": "26%"}, "refractive index": {"bar": "missed, with an error in a change of 4.1% among films, against a bar of 3.5% and 19% for predicting no change", "least_change_taken_as_resolved": "7%"}, "dielectric constant κ": {"bar": "missed, with an error in a change of 37% (45% among films), against a bar of 15% and 90% for predicting no change", "least_change_taken_as_resolved": "57%"}, "Tauc gap": {"bar": "missed, with an error in a change of 23%, against a bar of 9% and 39% for predicting no change", "least_change_taken_as_resolved": "26%"}, "mean bond length": {"bar": "missed, with an error in a change of 2.7% among films, against a bar of 2% and 22% for predicting no change", "least_change_taken_as_resolved": "4%"}, "mean coordination number": {"bar": "missed, with an error in a change of 13% (15% among films), against a bar of 10% and 69% for predicting no change", "least_change_taken_as_resolved": "17%"}}}, "atoms_in_the_cell": {"Nb": 15, "O": 70, "Ta": 13}, "density_g_per_cm3": 5.363, "youngs_modulus_gpa": 73.904, "mean_coordination": 5.536, "mean_bond_length_angstrom": 1.94, "formation_energy_ev_per_atom": -2.906, "static_dielectric_constant": 19.21, "refractive_index": 2.081, "tauc_gap_ev": 4.036, "bulk_modulus_gpa": 48.096, "shear_modulus_gpa": 29.707, "electronic_dielectric_constant": 4.117, "hse06_gap_between_levels_at_gamma_ev": 4.328, "failures": [], "structure_from_the_learned_potential": {"cubic_cell_side_angstrom": 11.465, "positions_angstrom": {"Nb": [[9.394, 11.423, 1.092], [9.127, 4.845, 2.423], [5.419, 2.935, 5.844], [1.358, 3.77, 2.168], [11.318, 9.798, 2.859], [3.092, 6.058, 7.861], [2.759, 5.129, 11.192], [8.593, 9.141, 5.224], [0.392, 1.168, 4.076], [1.137, 2.145, 10.295], [7.511, 5.874, 6.318], [1.087, 10.287, 11.321], [6.988, 11.409, 7.753], [0.213, 7.637, 8.728], [3.79, 7.956, 10.413]], "O": [[1.78, 3.992, 10.026], [7.264, 8.781, 3.884], [2.862, 4.313, 7.353], [1.213, 5.598, 0.971], [2.094, 7.104, 4.86], [10.52, 2.362, 4.676], [9.111, 4.518, 4.219], [0.809, 10.809, 4.194], [0.398, 3.547, 6.802], [6.907, 6.286, 4.619], [3.739, 2.131, 6.124], [8.048, 0.382, 2.642], [1.685, 2.155, 3.155], [2.901, 9.443, 10.927], [1.236, 1.305, 5.778], [10.79, 11.134, 11.307], [11.34, 5.514, 5.202], [1.297, 10.536, 1.672], [1.305, 6.492, 7.368], [6.568, 8.179, 1.309], [4.554, 4.347, 4.876], [9.654, 7.639, 5.424], [10.697, 0.518, 2.454], [1.86, 0.442, 10.746], [0.178, 8.24, 3.791], [3.187, 3.937, 0.97], [5.707, 8.253, 10.366], [2.216, 6.944, 9.62], [9.153, 7.542, 11.404], [0.44, 9.15, 9.749], [4.261, 7.758, 8.438], [7.23, 7.922, 6.621], [4.208, 5.321, 9.625], [3.7, 6.769, 0.37], [6.352, 6.044, 7.956], [7.506, 2.929, 9.397], [9.817, 10.104, 4.327], [5.749, 9.914, 7.786], [6.076, 2.096, 4.184], [7.992, 3.252, 2.056], [0.071, 8.5, 6.995], [9.756, 5.084, 0.408], [6.93, 4.117, 6.1], [9.321, 2.667, 6.983], [9.2, 5.261, 6.76], [2.153, 1.797, 8.593], [4.66, 6.913, 3.255], [10.957, 1.837, 9.515], [5.524, 3.296, 10.778], [8.097, 10.456, 6.539], [5.856, 1.386, 1.109], [9.803, 4.18, 9.259], [11.082, 4.005, 2.53], [7.463, 5.535, 10.123], [11.317, 6.424, 10.396], [0.86, 2.635, 0.598], [4.013, 6.447, 6.285], [0.304, 8.468, 0.985], [7.551, 5.906, 2.183], [9.655, 9.702, 1.846], [6.094, 0.469, 9.606], [7.938, 10.334, 0.073], [6.349, 1.255, 6.724], [7.767, 8.628, 9.24], [8.564, 0.576, 8.681], [5.36, 3.477, 7.861], [8.406, 1.413, 0.045], [2.342, 4.861, 3.436], [9.871, 7.041, 8.645], [10.18, 6.504, 2.461]], "Ta": [[6.233, 8.155, 8.239], [11.083, 6.76, 0.835], [7.593, 8.594, 11.2], [6.643, 1.711, 10.812], [2.06, 2.556, 6.949], [9.262, 2.346, 8.754], [10.313, 3.956, 5.775], [3.542, 5.94, 4.433], [6.526, 7.277, 2.984], [6.955, 1.814, 2.569], [0.274, 7.306, 5.473], [5.967, 4.428, 9.294], [9.342, 5.76, 10.072]]}}, "structure_relaxed_by_dft": {"cubic_cell_side_angstrom": 11.464, "positions_angstrom": {"Nb": [[9.371, 11.417, 1.091], [9.155, 4.842, 2.456], [5.506, 3.01, 5.839], [1.367, 3.752, 2.174], [11.282, 9.764, 2.865], [3.093, 6.066, 7.872], [2.759, 5.134, 11.193], [8.524, 9.115, 5.226], [0.387, 1.125, 4.083], [1.184, 2.136, 10.272], [7.661, 5.976, 6.285], [1.084, 10.276, 11.352], [6.966, 11.42, 7.739], [0.18, 7.624, 8.739], [3.795, 7.955, 10.423]], "O": [[1.829, 4.01, 9.99], [7.227, 8.816, 3.85], [2.832, 4.34, 7.322], [1.212, 5.616, 0.962], [2.05, 7.099, 4.88], [10.499, 2.294, 4.699], [9.103, 4.525, 4.271], [0.761, 10.76, 4.229], [0.429, 3.493, 6.77], [6.895, 6.343, 4.626], [3.794, 2.191, 6.067], [8.066, 0.4, 2.632], [1.66, 2.128, 3.128], [2.91, 9.433, 10.975], [1.29, 1.283, 5.752], [10.802, 11.123, 11.326], [11.33, 5.471, 5.219], [1.312, 10.503, 1.706], [1.284, 6.526, 7.397], [6.557, 8.148, 1.278], [4.589, 4.419, 4.883], [9.494, 7.504, 5.444], [10.698, 0.478, 2.46], [1.871, 0.446, 10.782], [0.121, 8.204, 3.805], [3.172, 3.935, 0.982], [5.725, 8.22, 10.337], [2.229, 6.929, 9.65], [9.157, 7.539, 11.394], [0.465, 9.132, 9.748], [4.247, 7.776, 8.45], [7.222, 7.974, 6.603], [4.238, 5.357, 9.592], [3.75, 6.744, 0.362], [6.445, 6.086, 7.928], [7.482, 2.934, 9.382], [9.792, 10.023, 4.333], [5.735, 9.924, 7.759], [6.133, 2.168, 4.171], [8.047, 3.263, 2.02], [11.407, 8.46, 6.997], [9.772, 5.107, 0.431], [6.979, 4.218, 6.071], [9.351, 2.614, 7.044], [9.256, 5.182, 6.853], [2.224, 1.802, 8.586], [4.627, 6.939, 3.243], [11.004, 1.787, 9.497], [5.479, 3.303, 10.727], [8.05, 10.489, 6.482], [5.856, 1.422, 1.098], [9.793, 4.118, 9.329], [11.079, 4.005, 2.552], [7.451, 5.546, 10.158], [11.312, 6.409, 10.376], [0.854, 2.697, 0.552], [3.988, 6.494, 6.298], [0.266, 8.493, 0.965], [7.592, 5.919, 2.225], [9.624, 9.686, 1.84], [6.043, 0.465, 9.585], [7.919, 10.34, 0.085], [6.371, 1.319, 6.736], [7.761, 8.69, 9.222], [8.536, 0.525, 8.702], [5.363, 3.559, 7.808], [8.411, 1.41, 11.448], [2.336, 4.847, 3.446], [9.812, 7.018, 8.656], [10.212, 6.506, 2.481]], "Ta": [[6.219, 8.165, 8.239], [11.071, 6.756, 0.834], [7.598, 8.591, 11.186], [6.608, 1.72, 10.779], [2.126, 2.54, 6.921], [9.271, 2.286, 8.819], [10.307, 3.892, 5.808], [3.532, 5.956, 4.439], [6.505, 7.281, 2.98], [6.977, 1.846, 2.546], [0.228, 7.261, 5.483], [5.989, 4.462, 9.274], [9.339, 5.736, 10.074]]}}, "run_times": ["melt and quench on the learned potential PET-MAD-S 1.6 (with VASP's single points, to correct its pressure), 6 runs (98 atoms): 6,419 to 8,596 s each on 4 vCPUs (AMD EPYC).", "r²SCAN+rVV10 relaxation in VASP, 6 runs (98 atoms): 441 to 1,581 s each on 16 vCPUs (AMD EPYC).", "r²SCAN response to a field in VASP, 4 runs (98 atoms): 1,328 to 3,802 s each on 16 vCPUs (AMD EPYC, Intel Xeon).", "r²SCAN response to a field in VASP (again, by damped steps, as the Born charges had missed their sum rule), 2 runs (98 atoms): 6,136 to 6,689 s each on 16 vCPUs (AMD EPYC).", "r²SCAN+rVV10 force constants in VASP, 4 runs (98 atoms): 572 to 1,196 s each on 16 vCPUs (AMD EPYC, Intel Xeon).", "r²SCAN+rVV10 elastic constants in VASP, 6 runs (98 atoms): 820 to 1,947 s each on 16 vCPUs (AMD EPYC, Intel Xeon).", "HSE06 levels in VASP, 4 runs (98 atoms): 222 to 351 s each on 16 vCPUs (AMD EPYC, Intel Xeon).", "r²SCAN optical spectrum in VASP, 4 runs (98 atoms): 706 to 1,105 s each on 16 vCPUs (AMD EPYC, Intel Xeon)."]}